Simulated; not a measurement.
{"formula": "MgIn2Te2Se2", "space_group": "C2", "property": "relaxed structure and formation energy", "method": {"name": "r²SCAN+rVV10", "program": "dft", "known_error": "On compounds with a large volume per atom in our tests, it missed measured formation enthalpies by 0.06 eV per atom and volumes by 1.7% on average. Its competing phases and elements may have used any of our builds. Put on one zero, their energies agreed within 0.13 meV per atom in nine of ten, but about one magnetic run in fifty ended in another state."}, "notes": ["A learned potential took the relaxation's first steps, and DFT finished it. No distortion of lower symmetry was looked for, except any that an order of spins or orbitals brings, so the crystal may be unstable against one.", "The values with spin–orbit coupling rest on a further run, with no atom moved. All the others leave it out.", "The hull is built from a list of measured and predicted phases of these elements, in the same method. Most of those were relaxed by a learned potential and then loosely by DFT, which in a few left the potential's cell as it was.", "A label such as In1 counts that element's sites, in the structure's order.", "The formation energy is relative to hcp Mg, fcc In, trigonal Te and trigonal Se.", "Our list of phases has no other structure of this formula, so none was compared.", "The gap in r²SCAN+rVV10 is typically 20 to 30% too narrow, by our tests.", "With spin–orbit coupling a gap in r²SCAN+rVV10 is usually too narrow, so it needn't be nearer the real one than the gap without."], "structure": {"cell": {"a": 8.548, "b": 11.88, "c": 6.066, "beta": 133.76}, "sites": [["Mg", "2a", 0, 0, 0], ["In", "2a", 0, 0.5098, 0], ["In", "2b", 0, 0.2686, 0.5], ["Te", "4c", 0.225, 0.6492, 0.5089], ["Se", "4c", 0.2443, 0.8795, 0.9829]], "relaxed_in": "r²SCAN+rVV10", "before_relaxation": {"source": "a calculated one, made by putting other elements into a structure from the Materials Project or the Crystallography Open Database and relaxing it with the learned potential PET-OMat", "space_group": "C2", "cell": {"a": 8.628, "b": 12.127, "c": 6.178, "beta": 133.8}, "sites": [["Mg", "2a", 0, 0, 0], ["In", "2a", 0, 0.5082, 0], ["In", "2b", 0, 0.2675, 0.5], ["Te", "4c", 0.224, 0.6466, 0.5073], ["Se", "4c", 0.2445, 0.8786, 0.9857]]}}, "values": {"formation_energy_eV_per_atom": -0.745, "energy_above_hull_meV_per_atom": 41, "cohesive_energy_eV_per_atom": 3.25, "band_gap_eV": 1.54, "gap_is_direct": true, "least_direct_gap_eV": 1.54, "density_g_per_cm3": 4.98, "volume_Å3_per_atom": 31.78, "magnetic_order": "none", "formation_energy_with_spin_orbit_eV_per_atom": -0.742, "band_gap_with_spin_orbit_eV": 1.41, "least_direct_gap_with_spin_orbit_eV": 1.41, "dimensions_of_bonding": 3, "is_polar": true, "nearest_neighbours_Å": {"Mg–Se": 2.59, "In–Se": 2.62, "In–Te": 2.78}, "neighbours": {"Mg": "2 Se at 2.59 Å and 2 Te at 2.80 Å [MgSe₂Te₂ tetrahedron, angles 102 to 114°]", "In1": "2 Se at 2.62 Å and 2 Te at 2.79 Å [InSe₂Te₂ tetrahedron]", "In2": "2 Se at 2.62 Å and 2 Te at 2.78 Å [InSe₂Te₂ tetrahedron, angles 104 to 120°]", "Te": "2 In at 2.78 and 2.79 Å and 1 Mg at 2.80 Å", "Se": "1 Mg at 2.59 Å and 2 In at 2.62 Å"}, "lowest_mixture_of_other_formulas": [{"formula": "In2Te3", "space_group": "Cc", "share_of_atoms": 0.476, "formation_energy_eV_per_atom": -0.42, "structure_is_from": "our own calculations"}, {"formula": "MgIn2Se4", "space_group": "P-1", "share_of_atoms": 0.333, "formation_energy_eV_per_atom": -0.918, "structure_is_from": "the Materials Project"}, {"formula": "MgSe", "space_group": "Fm-3m", "share_of_atoms": 0.191, "formation_energy_eV_per_atom": -1.473, "structure_is_from": "the Materials Project"}], "energy_above_that_mixture_meV_per_atom": 41}, "notes_on_the_results": {"notes": ["Through its 2 Te and 2 Se, Mg shares corners with 8 In. Through its 2 Te and 2 Se, each In shares corners with 4 Mg and 4 In (In–Se/Te–In 103 to 105°).", "No moments survive from a start with parallel spins.", "The band gap is direct, at Γ."]}, "run_times": {"relaxation_and_ground_state": ["The learned potential PET-MAD, first guess at the structure, which DFT may not use (7 atoms): 11 s on 4 vCPUs (Intel Xeon).", "r²SCAN+rVV10 single point, 3 runs (7 atoms): from 11 s (36 k-points) to 48 s (200 k-points) on 4 vCPUs (AMD EPYC), summing to 80 s.", "r²SCAN+rVV10 relaxation (7 atoms, 45 k-points, 6 steps): 23 s on 4 vCPUs (AMD EPYC).", "r²SCAN+rVV10 single point with band energies (7 atoms, 45 k-points, bands at 109 k-points): 12 s on 16 vCPUs (AMD EPYC).", "r²SCAN+rVV10 single point with band energies (7 atoms, 45 k-points, bands at 20 k-points): 17 s on 4 vCPUs (AMD EPYC).", "r²SCAN+rVV10+SOC single point with band energies, 2 runs (7 atoms, 36 k-points): 13 s (with a search for the band edges over many further k-points) and 16 s (bands at 9 k-points) on 16 vCPUs (AMD EPYC).", "Together these used 20 vCPU-minutes."]}}